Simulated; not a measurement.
{"formula": "KTl2InBr4", "space_group": "P2/m", "property": "band gap", "method": {"name": "HSE06, without phonons or spin–orbit coupling, but for the values that name the coupling", "program": "dft", "known_error": "In our tests on ten halides of Tl or Pb, HSE06 without spin–orbit coupling missed the measured gap by 0.3 eV on average, either way."}, "notes": ["The change that spin–orbit coupling makes to the gap is from HSE06 made self-consistent with it.", "In our tests on five halides of Tl or Pb, HSE06's gap with the coupling was 0.4 to 1.0 eV narrower than the measured one.", "Coordinates of k are in the reciprocal axes of the conventional cell."], "structure": {"cell": {"a": 8.051, "b": 4.635, "c": 8.071, "beta": 109.27}, "sites": [["K", "1a", 0, 0, 0], ["Tl", "1e", 0.5, 0.5, 0], ["Tl", "1g", 0.5, 0, 0.5], ["In", "1f", 0, 0.5, 0.5], ["Br", "2m", 0.2455, 0, 0.7512], ["Br", "2n", 0.2441, 0.5, 0.2459]], "relaxed_in": "r²SCAN+rVV10", "starting_structure": "a calculated one from the Alexandria database"}, "values": {"band_gap_eV": 2.33, "gap_type": "direct", "valence_top_at": "zone-boundary point k = (0.5, 0.5, −0.5)", "conduction_bottom_at": "zone-boundary point k = (0.5, 0.5, −0.5)", "least_direct_gap_eV": 2.33, "band_gap_with_spin_orbit_eV": 2.17, "least_direct_gap_with_spin_orbit_eV": 2.17}, "ground_state": {"method": "r²SCAN+rVV10", "program": "dft", "energy_above_hull_meV_per_atom": 36, "band_gap_eV": 1.92, "band_gap_with_spin_orbit_eV": 1.76, "magnetic_order": "none"}, "run_times": {"this_property": ["HSE06 single point with band energies (8 atoms, 45 k-points, bands at 3 k-points): 10 s on 16 vCPUs (AMD EPYC).", "HSE06 single point (8 atoms, 12 k-points): 11 s on 16 vCPUs (Intel Xeon).", "HSE06+SOC single point (8 atoms, 12 k-points): 21 s on 16 vCPUs (Intel Xeon).", "Together these used 11 vCPU-minutes."]}}